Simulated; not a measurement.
{"formula": "TmAu3", "space_group": "Pmmn", "property": "relaxed structure and ground state", "method": {"name": "r²SCAN", "program": "our DFT code", "spin_orbit_shift_from": {"band gap": "r²SCAN+SOC in VASP"}, "in_general": "The crystal is relaxed with density functional theory in our DFT code, a plane-wave PAW code, using r²SCAN, a meta-GGA functional, with spin. DFT starts from a learned potential's guess (PET-MAD or PET-OMat) where that lies near the starting structure, and from the starting structure too where the guess goes far. A few collinear magnetic orders are tried wherever a moment survives, and the relaxation keeps the starting symmetry unless such an order lowers it. All this is at 0 K, for perfectly ordered crystals, without zero-point energy, spin–orbit coupling, a Hubbard U or long-range dispersion forces.", "caveats": ["Holding 4f in the core leaves false steps in formation energy. Beyond La's own error against measurement, our sesquioxides in plain r²SCAN are bound too weakly by 0.4 eV for each Pr, 0.25 for Nd and 0.1 for Sm, and too strongly by up to 0.1 for Tb to Er and 0.2 for Tm.", "The steps are smaller in alloys. The energy above competing phases mostly cancels these steps. A frozen 4f shell overstates the lanthanides' contraction. In our r²SCAN tests against measured cells, insulators' volumes were typically 2% too large with Pr or Nd and 1 to 2% too small with Dy to Tm, against 0.5% too large with Y, La or Lu.", "Our PAW files hold the 4f electrons of Tm in the core, as those of a trivalent ion, so its 4f moments and levels are left out unless a method treats that shell by name."]}, "notes": ["Tm is calculated as trivalent, with its 4f electrons held in the core, so their moment and levels are left out. Its PAW file is pslibrary's, regenerated by Quantum ESPRESSO 7.5's atomic code with an added f projector that was set by agreement with VASP.", "Holding 4f in the core leaves false steps in formation energy. Beyond La's own error against measurement, our sesquioxides in plain r²SCAN are bound too weakly by 0.4 eV for each Pr, 0.25 for Nd and 0.1 for Sm, and too strongly by up to 0.1 for Tb to Er and 0.2 for Tm. Gd's and Lu's, with 4f in the valence, are 0.15 and 0.2 too weak on that scale. The steps are smaller in alloys. The energy above competing phases mostly cancels these steps. A frozen 4f shell overstates the lanthanides' contraction. In our r²SCAN tests against measured cells, insulators' volumes were typically 2% too large with Pr or Nd and 1 to 2% too small with Dy to Tm, against 0.5% too large with Y, La or Lu."], "structure": {"origin_choice": 2, "cell": {"a": 4.966, "b": 6.07, "c": 5.083}, "sites": [["Tm", "2a", 0.25, 0.25, 0.1557], ["Au", "2b", 0.25, 0.75, 0.1633], ["Au", "4e", 0.25, 0.5054, 0.6614]], "relaxed_in": "r²SCAN", "starting_structure": "a calculated one from the Materials Project", "before_relaxation": {"space_group": "Pmmn", "origin_choice": 2, "cell": {"a": 4.958, "b": 6.078, "c": 5.097}, "sites": [["Tm", "2a", 0.25, 0.25, 0.1543], ["Au", "2b", 0.25, 0.75, 0.1644], ["Au", "4e", 0.25, 0.5051, 0.6612]]}}, "values": {"volume_Å3_per_atom": 19.16, "density_g_per_cm3": 16.47, "band_gap_eV": 0.0, "band_gap_with_spin_orbit_eV": 0.0, "magnetic_order_without_4f_moments": "none"}, "notes_on_the_results": {"notes": ["Relaxed TmAu₃: space group Pmmn, 8 atoms in the primitive cell, 19.16 Å³ per atom, 16.47 g/cm³", "Neighbours: Tm has 12 Au at 2.95 to 3.04 Å [anticuboctahedron]. Au1 has 8 Au (2 at 2.94, 2 at 2.95 and 4 at 3.06 Å) and 4 Tm (2 at 2.97 and 2 at 3.04 Å) [anticuboctahedron]. Au2 has 8 Au at 2.94 to 3.10 Å and 4 Tm (1 at 2.95, 1 at 3.00 and 2 at 3.04 Å) [anticuboctahedron].", "Formation energy: −0.793 eV per atom, from hcp Tm (space group P6_3/mmc; taken without spin, though weak 5d moments would lower it by about 25 meV per atom) and fcc Au (space group Fm-3m).", "Magnetism: no moments. No lower state came from starting with parallel spins. Tm's 4f moment is left out, since its 4f electrons are held in the core.", "Band gap (r²SCAN): none, so it is a metal. The density of states at the Fermi level, averaged over about 0.1 eV, is 0.32 per eV per atom.", "In VASP's r²SCAN it is a metal with spin–orbit coupling and without it. The coupling raises the density of states at the Fermi level by 0.01 per eV per atom, which would take the value in our DFT code's r²SCAN to 0.33.", "In VASP's r²SCAN the coupling raises the formation energy by 0.005 eV per atom, which would take the value in our DFT code's r²SCAN to −0.788."]}, "run_times": {"this_calculation": ["The learned potential PET-OMat, first guess at the structure, which DFT may not use (8 atoms): 9 s on 4 vCPUs (AMD EPYC).", "Our DFT code, r²SCAN single point, 5 runs (8 atoms): from 5 s (200 k-points, light settings) to 23 s (588 k-points) on 4 vCPUs (AMD EPYC), summing to 51 s.", "Our DFT code, r²SCAN relaxation, 2 runs (8 atoms, 5 steps): 9 s (240 k-points) and 11 s (588 k-points) on 16 vCPUs (AMD EPYC).", "Our DFT code, r²SCAN single point with band energies (8 atoms, 300 k-points, bands at 270 k-points): 10 s on 16 vCPUs (AMD EPYC)."]}}